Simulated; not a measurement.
{"formula": "TlCuZrSe3", "space_group": "Cmcm", "property": "relaxed structure and formation energy", "method": {"name": "r²SCAN", "program": "our DFT code", "known_error": "On compounds other than oxides and halides in our tests, it missed measured formation enthalpies by 0.06 eV per atom and volumes by 1.6% on average. Its competing phases and elements may have used any of our builds. Put on one zero, their energies agreed within 0.13 meV per atom in nine of ten, but about one magnetic run in fifty ended in another state."}, "notes": ["A learned potential took the relaxation's first steps, and DFT finished it. No distortion of lower symmetry was looked for, except any that an order of spins or orbitals brings, so the crystal may be unstable against one.", "The values with spin–orbit coupling rest on a further run, with no atom moved. All the others leave it out. In our tests on six compounds, our DFT code and VASP differed by 0.01 eV per atom on average in the coupling's effect on the formation energy.", "The hull is built from a list of measured and predicted phases of these elements, in the same method. Most of those were relaxed by a learned potential and then loosely by DFT, which in a few left the potential's cell as it was.", "In our tests the cohesive energies of 22 transition metals missed by 0.4 eV per atom on average, and a compound carries its elements' errors in proportion.", "Without spin–orbit coupling, which lowers free atoms of Tl, Pb, Bi and Po, the cohesive energy is too high.", "A label such as Se1 counts that element's sites, in the structure's order.", "Our list of phases has no other structure of this formula, so none was compared.", "r²SCAN puts Cu's and Ag's filled d levels too high, so such a compound's gap is typically 0.6 to 1.1 eV too narrow, and can close."], "caution": "Some of these results are doubtful; see the notes after them.", "structure": {"cell": {"a": 3.872, "b": 14.686, "c": 10.185}, "sites": [["Tl", "4c", 0, 0.2509, 0.25], ["Cu", "4c", 0, 0.5356, 0.25], ["Zr", "4a", 0, 0, 0], ["Se", "4c", 0, 0.9341, 0.25], ["Se", "8f", 0, 0.3749, 0.552]], "relaxed_in": "r²SCAN", "before_relaxation": {"source": "a calculated one from the Materials Project", "space_group": "Cmcm", "cell": {"a": 3.872, "b": 14.702, "c": 10.18}, "sites": [["Tl", "4c", 0, 0.2502, 0.25], ["Cu", "4c", 0, 0.535, 0.25], ["Zr", "4a", 0, 0, 0], ["Se", "4c", 0, 0.9336, 0.25], ["Se", "8f", 0, 0.3753, 0.5524]]}}, "values": {"formation_energy_eV_per_atom": -1.031, "energy_above_hull_meV_per_atom": 0, "cohesive_energy_eV_per_atom": 4.24, "band_gap_eV": 0.54, "gap_is_direct": false, "least_direct_gap_eV": 0.58, "density_g_per_cm3": 6.84, "volume_Å3_per_atom": 24.13, "magnetic_order": "none", "formation_energy_with_spin_orbit_eV_per_atom": -1.004, "band_gap_with_spin_orbit_eV": 0.5, "least_direct_gap_with_spin_orbit_eV": 0.54, "dimensions_of_bonding": 3, "is_polar": false, "nearest_neighbours_Å": {"Cu–Se": 2.41, "Zr–Se": 2.72, "Tl–Se": 3.31}, "neighbours": {"Tl": "8 Se (2 at 3.31, 4 at 3.35 and 2 at 3.58 Å)", "Cu": "4 Se (2 at 2.41 and 2 at 2.44 Å) and 4 Zr at 3.24 Å [CuSe₄ tetrahedron, angles 105 to 114°]", "Zr": "6 Se at 2.72 Å and 4 Cu at 3.24 Å [ZrSe₆ octahedron, angles 87 to 93°]", "Se1": "2 Cu at 2.44 Å (105° apart), 2 Zr at 2.72 Å and 2 Tl at 3.31 Å", "Se2": "1 Cu at 2.41 Å, 2 Zr at 2.72 Å and 3 Tl (2 at 3.35 and 1 at 3.58 Å)"}, "shortest_distances_of_other_pairs_Å": {"Tl–Cu": 3.71, "Tl–Tl": 3.87, "Cu–Cu": 3.87, "Zr–Zr": 3.87}, "lowest_mixture_of_other_formulas": [{"formula": "Tl2Cu2Zr3Se8", "space_group": "C2/m", "share_of_atoms": 0.781, "formation_energy_eV_per_atom": -1.148, "structure_is_from": "the Materials Project"}, {"formula": "TlCu2Se2", "space_group": "I4/mmm", "share_of_atoms": 0.104, "formation_energy_eV_per_atom": -0.318, "structure_is_from": "the Materials Project"}, {"formula": "Tl4ZrSe4", "space_group": "P-1", "share_of_atoms": 0.094, "formation_energy_eV_per_atom": -0.873, "structure_is_from": "the Materials Project"}, {"formula": "Cu", "share_of_atoms": 0.021}], "energy_above_that_mixture_meV_per_atom": -19}, "notes_on_the_results": {"notes": ["With a gap as narrow as this crystal's, r²SCAN can put the wrong valley lowest, as it does in Ge.", "Through its 8 Se, Tl shares faces with 2 Tl, edges with 4 Tl, 3 Cu and 6 Zr, and corners with 4 Cu and 4 Zr. Through its 4 Se, Cu shares edges with 3 Tl and 4 Zr, and corners with 4 Tl and 2 Cu (Cu–Se–Cu 105°). Through its 6 Se, Zr shares edges with 6 Tl, 4 Cu and 2 Zr, and corners with 4 Tl and 2 Zr (Zr–Se–Zr 138°).", "The formation energy is relative to hcp Tl, fcc Cu, ω-Zr (lower in r²SCAN than its usual form) and trigonal Se.", "The relaxed crystal is itself among the listed phases, one from the Materials Project, and the Materials Project or the COD lists a sample in its space group.", "No moments survive from a start with parallel spins.", "The band gap is indirect, from the zone-boundary point k = (0, 1, 0) to Γ. The least direct gap lies at Γ. Here k is in the reciprocal axes of the conventional cell.", "Spin–orbit coupling changes the gap by at most a third, and on average narrows the direct gaps by under a third of the least one, so the bands are taken not to be inverted by it."]}, "run_times": {"relaxation_and_ground_state": ["Our DFT code, r²SCAN single point, 3 runs (12 atoms): from 12 s (40 k-points) to 28 s (192 k-points) on 4 vCPUs (AMD EPYC), summing to 62 s.", "Our DFT code, r²SCAN relaxation, 2 runs (12 atoms): 8 s (144 k-points, 2 steps) and 14 s (81 k-points, 6 steps) on 16 vCPUs (AMD EPYC).", "Our DFT code, r²SCAN single point with band energies (12 atoms, 96 k-points, bands at 99 k-points): 15 s on 16 vCPUs (AMD EPYC).", "Our DFT code, r²SCAN single point with band energies (12 atoms, 96 k-points, bands at 8 k-points): 17 s on 4 vCPUs (AMD EPYC).", "Our DFT code, r²SCAN+SOC single point with band energies, 2 runs (12 atoms, 40 k-points): 16 s (with a search for the band edges over many further k-points) and 17 s (bands at 11 k-points) on 16 vCPUs (AMD EPYC).", "Together these used 24 vCPU-minutes."]}}